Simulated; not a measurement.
{"formula": "LaCu2ScO2Se2", "space_group": "P4mm", "property": "spin–orbit splittings at the band edges", "method": {"name": "r²SCAN with spin–orbit coupling", "program": "dft", "known_error": "In our tests on 11 semiconductors with no atom heavier than tellurium, r²SCAN's split-off energies were typically 5% under the measured ones (in Carrier and Wei, arXiv:cond-mat/0403409), while its gaps are usually too narrow, and its spin splittings have had only one test against measurement (Sakano et al., arXiv:1205.3005)."}, "notes": ["The bands, and so the gap, were made self-consistent with spin–orbit coupling, with no atom moved.", "The remaining notes are on the crystal's structure and ground state.", "r²SCAN binds monovalent Cu in oxides too weakly against divalent Cu and the metal, by about 0.1 eV for each Cu atom in our test against measurement. So it makes Cu₂O unstable against CuO and Cu, though the real one is stable.", "r²SCAN puts Cu's and Ag's filled d levels too high, so such a compound's gap is typically 0.6 to 1.1 eV too narrow, and can close."], "values": {"r²SCAN_gap_without_the_coupling_eV": 1.06, "r²SCAN_gap_with_the_coupling_eV": 1.0, "valence_top_at": "Γ", "conduction_bottom_at": "M", "valence_spin_splitting_meV": 0, "valence_spin_splitting_coefficient_α_eV_Å": "under 0.05", "conduction_spin_splitting_meV": 0, "conduction_spin_splitting_coefficient_α_eV_Å": "under 0.05"}, "structure": {"cell": {"a": 3.876, "c": 8.786}, "sites": [["La", "1a", 0, 0, 0], ["Cu", "2c", 0.5, 0, 0.3699], ["Sc", "1b", 0.5, 0.5, 0.7463], ["O", "2c", 0.5, 0, 0.8433], ["Se", "1a", 0, 0, 0.5428], ["Se", "1b", 0.5, 0.5, 0.1851]], "relaxed_in": "r²SCAN", "starting_structure": "a calculated one from the Open Quantum Materials Database"}, "ground_state": {"method": "r²SCAN", "program": "dft", "energy_above_hull_meV_per_atom": 101, "magnetic_order": "none"}, "notes_on_the_results": {"notes": ["Without the coupling, neither edge is a threefold level that lies clear of the other bands, so no split-off energy is given.", "Spins at the valence edge: the band's two branches lie within 1 meV of each other. Near Γ they have no splitting that is linear in k, or one with a coefficient under 0.05 eV Å. The fit gives about 0.006, which is too small to be resolved here.", "Spins at the conduction edge: the band's two branches lie within 1 meV of each other. Near M they have no splitting that is linear in k, or one with a coefficient under 0.05 eV Å. The fit gives about 0.013, which is too small to be resolved here."]}, "run_times": {"this_property": ["r²SCAN+SOC single point with band energies (8 atoms, 72 k-points, with a search for the band edges over many further k-points): 38 s on 16 vCPUs (AMD EPYC)."]}}